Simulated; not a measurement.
{"title": "A matched pair for the selective deposition of HfO₂: Hf(OtBu)₄, with no inhibitor, on oxidised Ru and on HfO₂", "precursor": "Hf(OtBu)₄ [tetrakis(tert-butoxo)hafnium]", "series": ["Selective deposition: Hf(OtBu)₄ [tetrakis(tert-butoxo)hafnium], with no inhibitor, on two surfaces. The first is each member in turn, and the second is amorphous HfO₂ with 6.7 OH per nm²"], "method": "Plane-wave PAW DFT, on periodic slabs. Learned potentials quenched any glass and proposed the poses and paths, and r²SCAN+rVV10 refined the lowest, so it gives the structures, bond lengths and charges. The other functionals' energies are single points on those structures, with hybrids only where the slab has a gap. A lower pose or path may exist, and only a few sorts of first reaction were searched.", "known_errors": "Such calculations failed our test of whether they predict a measured selectivity. A kinetic rule, which we fixed beforehand, turned their energies into a call of growth on one surface, on the other, or with no selectivity. It was right for 22 of 50 published cases (44%), where always saying “no selectivity” is right for 25. Of the 25 selective cases it got 6 and had 3 backwards, and it called 9 of the other 25 selective. Where all the functionals agreed it was right for 19 of 38. On 24 further cases it got 11, as does that same guess. This tests the slabs, the energies and that rule together, and says nothing of any one energy's accuracy. The simpler comparisons of rates that are given here weren't tested themselves, and neither they nor the methods' agreement should be read as a forecast of whether or where a film grows. Each surface is one small, ideal patch, which is taken to stay as it is. A rate is that of the most reactive site that was found, however scarce, so a face with few such sites can seem as reactive as one with many. Steps, grain boundaries, dirt, later reactions, the precursor's decomposition in the gas and the growth of nuclei are left out, so a ratio of first steps' rates isn't a film's selectivity. This method's transition states missed our check against measurements: r²SCAN+rVV10 put 18 of 19, mostly of small molecules on silicon and metals, lower against the gas than experiments do, and was off by 0.38 eV on average (76% of their mean size, or 3.7 decades in a rate at 250 °C), and rev-vdW-DF2 by 0.30 eV (59%). A second check judged r²SCAN+rVV10's mean errors by pass marks that we fixed beforehand. Its measurements are mostly of small molecules, and its desorptions mostly of weakly bound ones, near 200 K. The 55 free-energy barriers to desorption from metals were 22% off, mostly too high, which passes, but is no better than guessing one value for all (rev-vdW-DF2 was 30% off, mostly too low, and misses). Without Au and Ag r²SCAN+rVV10's error is 32%, which would miss. The 31 on bare oxides and graphite were 18% off, which passes (rev-vdW-DF2 was 29% off, and misses). The 20 prefactors of desorption were 1.5 decades off, mostly too high, which only just passes, but is no better than guessing one value for all. The 16 free-energy barriers to a first reaction on metals were 26% off, mostly too low, which misses (rev-vdW-DF2 was 26% off, mostly too low, and misses). The 14 free-energy barriers to a layer's decomposition on metals were 51% off, mostly too high, which misses, and is no better than guessing one value for all (rev-vdW-DF2 was 50% off, and misses). The worst was four times too high, in a perfect layer that left its fragments no free site, and 3 more layers gave no value. The 10 chances that a precursor reacts at a collision were 4.2 decades off, too high in 8, which misses, and is no better than guessing one value for all (rev-vdW-DF2 was 4.0 decades off, too high in 8, and misses). About half of those references are our estimates from the dose that saturates a face, whereas the calculation is for its best site. The 12 chances that H₂ or CH₄ reacts at a collision with a metal were 1.6 decades off, too high in 12, which passes (rev-vdW-DF2 was 1.0 decades off, too high in 10, and passes). The 43 full layers' densities were 27% off, which misses. On metals the outcome was right for 42 of 43 molecules that react on heating, and 18 of 27 that leave whole, which misses. Another 5 of its slowest cases hadn't ended. No rate was checked for a precursor of Mo, Ru or Hf, on a native oxide, or for any precursor on a layer.", "definitions": "Energies are electronic ones, in eV, with no zero-point term. A binding energy, a top and a reaction energy count from the surface and the molecule apart, and are negative where they lie lower. A reaction's top is its highest saddle, or what stands in for one, and its products may lie higher still. Its barrier is that top above the whole molecule's bound state, as it's given. No barrier was searched between that state and the gas or a path's start, so the desorption barrier is taken as the binding's size. A reaction's values are those of the site where its path was followed, and its product may lie lower at another. A table of the fastest reaction's rates takes each method's own fastest at each temperature. A star marks what is bound to the surface, and ·H a molecule or ligand that has taken up a hydrogen.", "rates": {"about": "Rates are by transition-state theory, from each named method's energies on r²SCAN+rVV10's structures, with a value for each temperature. The spread is the range of the methods' logarithms. rev-vdW-DF2 and optB88-vdW are close kin, so their agreement shows little. Gases are ideal, with their translation, rigid rotation, symmetry number and spin. Calculated vibrations are r²SCAN+rVV10's harmonic ones, of the whole molecule and of the surface's light atoms that it engages. A small imaginary one counts as real, and any under 50 cm⁻¹ is raised to that. Estimated vibrations come from a rule of ours, which turns a gas's rigid motions into soft vibrations and is fitted to calculated ones, so their prefactors are only typical ones. On 919 calculated states, most of them outside that fit, it misses the free energy's thermal part by 12% on average (about 13-fold in a rate at 280 °C), and by far more with bulky ligands, so it's shifted to match a like calculated state where there is one. Every site is taken to cover 0.2 nm², to match the calculated one, to ignore its neighbours and to trap each molecule that strikes it while it's empty. Desorption follows from that by detailed balance. “At once” marks a constant over kT/h, about 10¹³ s⁻¹, where this theory fails and no spread is given. A reaction's rate is how fast an unreacted site is converted for good, if that were its only reaction. A product can fall back until its by-product leaves, or until a further step uses it up, which is assumed to take a second. Only the time that a site spends unreacted is counted, so a rate can exceed that step's. The rate includes the wait for a molecule, so it can't exceed the collisions, and methods that all reach that limit may still differ on the barrier. Tunnelling, other conformers and a weakly bound molecule's free gliding are left out, so the spread isn't the whole error. These are single steps on an ideal face, and not rates of growth.", "celsius": [150, 250, 350], "pressures_Pa": {"precursor": 10}}, "surfaces": {"oxidised Ru": {"is": "a disordered RuO₂ layer on Ru(0001), with 3.8 OH per nm² (a model of ruthenium's native oxide)", "note": "This is one patch of 1.6 nm², whose sites differ from each other and from other patches', and it has many forms of much the same energy. Its thickness and oxygen content were set, and not calculated. In r²SCAN+rVV10 some of its Ru have weak moments, which weren't checked against a measurement.", "work_function_eV": {"r²SCAN+rVV10": 5.54}}, "HfO₂": {"is": "amorphous HfO₂ with 6.7 OH per nm²", "note": "This is one patch of 1.2 nm² of one glass, whose sites differ from each other and from other patches'.", "slab's_band_edges_from_the_vacuum_eV": {"r²SCAN+rVV10": {"highest_filled": -5.68, "lowest_empty": -1.39}, "HSE06-D3(BJ)": {"highest_filled": -6.37, "lowest_empty": -1.07}}}}, "precursor_on_the_clean_surfaces": {"oxidised Ru": {"cell": "1.57 nm², 132 atoms before the gas, 1×1 k-points and 540 eV", "whole_molecule": {"held_by": "1 bond between its Hf and the face's O and 2 hydrogen bonds between its O and the face's H", "shortest_distances_Å": {"its Hf to the face's O": 2.29, "its O to the face's H": 1.48}, "its_most_stretched_bond": "Hf–O, by 5%", "bader_charge_of_the_bound_molecule_e": 0.15, "binding_energy_eV": {"r²SCAN+rVV10": -2.21, "rev-vdW-DF2": -1.71, "optB88-vdW": -2.19, "spread": "0.50 eV (23%)"}, "vibrations": "calculated", "desorption": {"log10_prefactor_per_second_at_250_C": 22.1, "log10_rate_constant_per_second": {"r²SCAN+rVV10": [-4.0, 1.0, 4.4], "rev-vdW-DF2": [1.9, 5.8, 8.4], "optB88-vdW": [-3.8, 1.1, 4.5], "spread": [5.9, 4.8, 4.0]}}}, "fastest_reaction_by_r²SCAN+rVV10_at_250_C": {"equation": "O–H* + Hf(OtBu)₄ → O–Hf(OtBu)₃* + tBuOH", "doubts": ["Some of these results are doubtful; see the notes after them."], "sort": "exchange of its OtBu with the face's O–H", "reaction_energy_with_the_by_product_in_the_gas_eV": {"r²SCAN+rVV10": -1.86, "rev-vdW-DF2": -1.51, "optB88-vdW": -1.86, "spread": "0.35 eV (19%)"}, "vibrations": "calculated", "notes_on_the_results": {"doubts": ["Its energy rises all the way to its products, with no transition state.", "Another proposed path, which might be lower, came to nothing in DFT."]}}, "log10_rate_of_the_fastest_reaction_per_site_per_second": {"r²SCAN+rVV10": [4.1, 4.0, 4.0], "rev-vdW-DF2": [4.1, 4.0, 4.0], "optB88-vdW": [4.1, 4.0, 4.0], "spread": [0.0, 0.0, 0.0]}}, "HfO₂": {"cell": "2.39 nm², 210 atoms before the gas, 1×1 k-points and 540 eV", "whole_molecule": {"held_by": "2 bonds between its Hf and the face's O, 1 bond between its O and the face's Hf and 3 hydrogen bonds between its O and the face's H", "shortest_distances_Å": {"its Hf to the face's O": 2.16, "its O to the face's Hf": 2.27, "its O to the face's H": 1.61}, "its_most_stretched_bond": "Hf–O, by 17%", "bader_charge_of_the_bound_molecule_e": 0.02, "binding_energy_eV": {"r²SCAN+rVV10": -2.5, "rev-vdW-DF2": -1.85, "optB88-vdW": -2.44, "HSE06-D3(BJ)": -2.52, "ωB97M-V": -2.71, "spread": "0.86 eV (34%)"}, "vibrations": "calculated", "desorption": {"log10_prefactor_per_second_at_250_C": 25.4, "log10_rate_constant_per_second": {"r²SCAN+rVV10": [-3.1, 2.4, 6.1], "rev-vdW-DF2": [4.8, 8.7, 11.4], "optB88-vdW": [-2.4, 3.0, 6.5], "HSE06-D3(BJ)": [-3.2, 2.3, 6.0], "ωB97M-V": [-5.5, 0.4, 4.4], "spread": [10.3, 8.3, 7.0]}}}, "fastest_reaction_by_r²SCAN+rVV10_at_250_C": {"equation": "O–H* + Hf(OtBu)₄ → O–Hf(OtBu)₃* + tBuOH", "sort": "exchange of its OtBu with the face's O–H", "lengths_at_its_top_Å": {"O–H, parting": 1.21, "H–O, forming": 1.22, "Hf–O, forming": 2.18}, "barrier_eV": {"r²SCAN+rVV10": 0.43, "rev-vdW-DF2": 0.34, "optB88-vdW": 0.39, "HSE06-D3(BJ)": 0.38, "ωB97M-V": 0.58, "spread": "0.24 eV (56%)"}, "top_eV": {"r²SCAN+rVV10": -2.08, "rev-vdW-DF2": -1.5, "optB88-vdW": -2.05, "HSE06-D3(BJ)": -2.13, "ωB97M-V": -2.12, "spread": "0.63 eV (30%)"}, "reaction_energy_with_the_by_product_in_the_gas_eV": {"r²SCAN+rVV10": -1.41, "rev-vdW-DF2": -1.07, "optB88-vdW": -1.36, "HSE06-D3(BJ)": -1.52, "ωB97M-V": -1.38, "spread": "0.45 eV (32%)"}, "vibrations": "calculated", "log10_prefactor_per_second_at_250_C": 13.3, "notes_on_the_results": {"doubts": ["A neighbouring proton served, and at the path's end its group hasn't got the reacting group's own in return."]}}, "log10_rate_of_the_fastest_reaction_per_site_per_second": {"r²SCAN+rVV10": [4.1, 4.0, 4.0], "rev-vdW-DF2": [4.1, 4.0, 3.7], "optB88-vdW": [4.1, 4.0, 4.0], "HSE06-D3(BJ)": [4.1, 4.0, 4.0], "ωB97M-V": [4.1, 4.0, 4.0], "spread": [0.0, 0.0, 0.3]}, "other_reactions": [{"equation": "Hf(OtBu)₄ → Hf(OtBu)₃* + OtBu*", "doubts": ["Its top is the highest structure on the lowest way through all that DFT's search calculated, and may be no true saddle.", "Some of these results are doubtful; see the notes after them."], "r²SCAN+rVV10": {"top_eV": -1.57, "reaction_energy_eV": -1.97}, "notes_on_the_results": {"doubts": ["At 250 °C its product mostly falls back.", "Its reaction energy is that of a lower form of the product, to which no way was calculated."]}}]}}, "comparison": {"about": "These are calculated steps on ideal slabs, and no forecast of whether or where a film grows, even where the methods agree. A rule that we built on such steps called 22 of 50 published cases of selective deposition rightly (44%), where always saying “no selectivity” gets 25. What follows comes from the same states as the rates above. The precursor's uptake is how often an empty site gains it for at least a second. Where the bound molecule stays that long, every collision is assumed to count, less any that a calculated saddle before that state turns back. Otherwise it's the collisions times the chance of its likeliest reaction that leaves its central atom there. It has a range where a product can fall back or carry that atom off, or where the whole molecule, if it ignored its neighbours, would fill most sites but leaves within a second, as the further step that uses that state up takes a second or no time. Where r²SCAN+rVV10 has a by-product leave within that second, its calculated exit is the further step, and gives no range.", "log10_of_the_precursor's_uptake_on_oxidised Ru_over_that_on_HfO₂": {"r²SCAN+rVV10": [0.0, 0.0, 0.0], "rev-vdW-DF2": [0.0, 0.0, 0.3], "optB88-vdW": [0.0, 0.0, 0.0], "spread": [0.0, 0.0, 0.3]}, "at_250_C": "By r²SCAN+rVV10, on oxidised Ru the precursor is taken up by reacting (O–H* + Hf(OtBu)₄ → O–Hf(OtBu)₃* + tBuOH), at about 10^4 s⁻¹. On HfO₂ the precursor is taken up by reacting (O–H* + Hf(OtBu)₄ → O–Hf(OtBu)₃* + tBuOH), at about 10^4 s⁻¹. Its calculated uptake is within tenfold on the two by all 3 methods. It's over 1 s⁻¹ on both by all 3 methods."}, "run_times": {"about": "Measured hours of all the calculations that this pair draws on, most of which other records share. A card is a GPU.", "programs": ["dft", "dft", "PET-MAD-S 1.6.0", "PET-OMat-S 1.0.0", "dft-python", "simple-dftd3 1.7"], "r²SCAN+rVV10": {"core_hours": 3266.41, "card_hours": 0.2}, "rev-vdW-DF2": {"core_hours": 43.4}, "optB88-vdW": {"core_hours": 45.04}, "HSE06-D3(BJ)": {"core_hours": 0.1, "card_hours": 0.17}, "ωB97M-V": {"core_hours": 0.22, "card_hours": 0.57}, "searches, and other runs": {"core_hours": 759.91, "card_hours": 0.13}}}